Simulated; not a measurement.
{"formula": "Ag5Sc2F12", "space_group": "C2/m", "property": "altermagnetism and spin splitting", "method": {"name": "r²SCAN", "program": "dft", "known_error": "Its classing of a given order agreed with a second analysis for all 137 antiferromagnets in our tests, so it is as sure as the calculated order and structure."}, "notes": ["These values belong to the calculated collinear order, which may well not be the real one, and another order would have others.", "The remaining notes are on the crystal's structure and ground state.", "r²SCAN can choose the wrong magnetic order, or give one to a crystal that really has none."], "caution": "The crystal's structure or ground state is in some doubt; see the notes after the results.", "structure": {"cell": {"a": 12.115, "b": 7.464, "c": 6.609, "beta": 119.98}, "sites": [["Ag", "2a", 0, 0, 0], ["Ag", "4i", 0.2674, 0, 0.5384], ["Ag", "4i", 0.3006, 0, 0.983], ["Sc", "4h", 0, 0.2507, 0.5], ["F", "4i", 0.1001, 0, 0.6685], ["F", "4i", 0.4933, 0, 0.6769], ["F", "8j", 0.0664, 0.188, 0.2689], ["F", "8j", 0.1881, 0.3076, 0.716]], "relaxed_in": "r²SCAN", "starting_structure": "a calculated one from the Alexandria database"}, "values": {"is_altermagnet": false, "largest_spin_moment_within_a_sphere_μB": 0.54}, "ground_state": {"method": "r²SCAN", "program": "dft", "energy_above_hull_meV_per_atom": 58, "magnetic_order": "antiferromagnetic"}, "notes_on_the_results": {"notes": ["In the calculated order, spins are opposed in all of the Ag1–Ag1 pairs at 6.61 Å and in none at 7.11 Å. An element's sites are numbered as they come in the structure. The real crystal's pattern can be another.", "It isn't an altermagnet, since a translation takes one spin's atoms to the other's, which makes the two spins' bands the same at every k-point. None of the orders that were searched is one.", "The remaining notes are on the crystal's structure and ground state.", "Without a U, the gap in r²SCAN of a compound with moments on an open d shell can be several times too narrow."]}}